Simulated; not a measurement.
{"formula": "NaLi2Cl3", "space_group": "I4/mmm", "property": "relaxed structure and formation energy", "method": {"name": "r²SCAN", "program": "dft", "known_error": "On oxides and halides in our tests, it missed measured formation enthalpies by 0.07 eV per atom and volumes by 1% on average. Its competing phases and elements may have used any of our builds. Put on one zero, their energies agreed within 0.13 meV per atom in nine of ten, but about one magnetic run in fifty ended in another state."}, "notes": ["A learned potential took the relaxation's first steps, and DFT finished it. No distortion of lower symmetry was looked for, except any that an order of spins or orbitals brings, so the crystal may be unstable against one.", "The hull is built from a list of measured and predicted phases of these elements, in the same method. Most of those were relaxed by a learned potential and then loosely by DFT, which in a few left the potential's cell as it was.", "A label such as Cl1 counts that element's sites, in the structure's order.", "The formation energy is relative to bcc Na, bcc Li and Cl₂ molecules.", "The gap of a halide in r²SCAN is typically 25 to 35% too narrow, by our tests."], "structure": {"cell": {"a": 3.774, "c": 15.794}, "sites": [["Na", "2a", 0, 0, 0], ["Li", "4e", 0, 0, 0.3293], ["Cl", "2b", 0, 0, 0.5], ["Cl", "4e", 0, 0, 0.1725]], "relaxed_in": "r²SCAN", "before_relaxation": {"source": "a calculated one from the Alexandria database", "space_group": "I4/mmm", "cell": {"a": 3.814, "c": 15.956}, "sites": [["Na", "2a", 0, 0, 0], ["Li", "4e", 0, 0, 0.3287], ["Cl", "2b", 0, 0, 0.5], ["Cl", "4e", 0, 0, 0.1729]]}}, "values": {"formation_energy_eV_per_atom": -2.054, "energy_above_hull_meV_per_atom": 26, "cohesive_energy_eV_per_atom": 3.41, "band_gap_eV": 6.62, "gap_is_direct": true, "least_direct_gap_eV": 6.62, "density_g_per_cm3": 2.11, "volume_Å3_per_atom": 18.74, "magnetic_order": "none", "dimensions_of_bonding": 3, "is_polar": false, "nearest_neighbours_Å": {"Li–Cl": 2.48, "Na–Cl": 2.67}, "neighbours": {"Na": "6 Cl (4 at 2.67 and 2 at 2.72 Å) [NaCl₆ octahedron]", "Li": "6 Cl (1 at 2.48, 4 at 2.67 and 1 at 2.70 Å) [LiCl₆ octahedron]", "Cl1": "4 Na at 2.67 Å and 2 Li at 2.70 Å", "Cl2": "5 Li (1 at 2.48 and 4 at 2.67 Å) and 1 Na at 2.72 Å"}, "shortest_distances_of_other_pairs_Å": {"Li–Li": 3.66, "Na–Na": 3.77, "Na–Li": 3.79}, "lowest_mixture_of_other_formulas": [{"formula": "LiCl", "space_group": "Fm-3m", "share_of_atoms": 0.667, "formation_energy_eV_per_atom": -2.071, "structure_is_from": "the Materials Project"}, {"formula": "NaCl", "space_group": "Fm-3m", "share_of_atoms": 0.333, "formation_energy_eV_per_atom": -2.098, "structure_is_from": "the Materials Project"}], "energy_above_that_mixture_meV_per_atom": 26}, "notes_on_the_results": {"notes": ["Through its 6 Cl, Na shares edges with 4 Na and 8 Li, and corners with 4 Na (Na–Cl–Na 180°) and 2 Li. Through its 6 Cl, Li shares edges with 4 Na and 8 Li, and corners with 1 Na and 5 Li (Li–Cl–Li 179 to 180°).", "Another structure of this formula, one built by analogy with a form of CsLi₂Cl₃, in space group Pbcn, lies 9 meV per atom above the crystal.", "The relaxed crystal is itself among the listed phases, one from Alexandria.", "No moments survive from a start with parallel spins.", "The band gap is direct, at Γ."]}, "run_times": {"relaxation_and_ground_state": ["The learned potential PET-MAD, first guess at the structure, which DFT may not use (6 atoms): 17 s on 4 vCPUs (AMD EPYC).", "r²SCAN single point, 2 runs (6 atoms): 8 s (72 k-points, spin-polarised) and 8 s (400 k-points) on 4 vCPUs (Intel Xeon).", "r²SCAN relaxation (6 atoms, 72 k-points, 3 steps): 7 s on 4 vCPUs (Intel Xeon).", "r²SCAN single point with band energies, 2 runs (6 atoms, 72 k-points): 8 s (bands at 3 k-points) and 11 s (bands at 60 k-points) on 4 vCPUs (Intel Xeon).", "Together these used 3.9 vCPU-minutes."]}}